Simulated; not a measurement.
{"formula": "RhAu3Zn6", "space_group": "P2_1/m", "property": "relaxed structure and formation energy", "method": {"name": "r²SCAN", "program": "dft", "known_error": "On alloys and other crystals with few anions or none in our tests, it missed measured formation enthalpies by 0.05 eV per atom and volumes by 1.5% on average. Its competing phases and elements may have used any of our builds. Put on one zero, their energies agreed within 0.13 meV per atom in nine of ten, but about one magnetic run in fifty ended in another state."}, "notes": ["DFT took every step of the relaxation. No distortion of lower symmetry was looked for, except any that an order of spins or orbitals brings, so the crystal may be unstable against one.", "The values with spin–orbit coupling rest on a further run, with no atom moved. All the others leave it out.", "The hull is built from a list of measured and predicted phases of these elements, in the same method. Most of those were relaxed by a learned potential and then loosely by DFT, which in a few left the potential's cell as it was.", "In our tests the cohesive energies of 22 transition metals missed by 0.4 eV per atom on average, and a compound carries its elements' errors in proportion.", "The states at the Fermi level are averaged over about 0.1 eV.", "A label such as Au1 counts that element's sites, in the structure's order.", "The formation energy is relative to fcc Rh, fcc Au and hcp Zn.", "Our list of phases has no other structure of this formula, so none was compared."], "caution": "Some of these results are doubtful; see the notes after them.", "values": {"formation_energy_eV_per_atom": -0.249, "energy_above_hull_meV_per_atom": 44, "cohesive_energy_eV_per_atom": 2.7, "band_gap_eV": 0.0, "states_at_fermi_level_per_eV_per_atom": 0.26, "unenhanced_sommerfeld_coefficient_mJ_per_K2_per_mol_of_atoms": 0.61, "density_g_per_cm3": 12.04, "volume_Å3_per_atom": 14.98, "magnetic_order": "none", "formation_energy_with_spin_orbit_eV_per_atom": -0.254, "band_gap_with_spin_orbit_eV": 0.0, "states_at_fermi_level_with_spin_orbit_per_eV_per_atom": 0.26, "dimensions_of_bonding": 3, "is_polar": false, "nearest_neighbours_Å": {"Rh–Zn": 2.57, "Au–Zn": 2.61, "Zn–Zn": 2.62}, "neighbours": {"Rh": "10 Zn at 2.57 to 2.74 Å", "Au1": "10 Zn at 2.63 to 3.19 Å and 2 Au at 3.10 Å", "Au2 and Au3": "8 Zn at 2.61 to 2.85 Å and 4 Au at 2.91 to 3.10 Å", "Zn1": "3 Rh (2 at 2.57 and 1 at 2.68 Å), 6 Zn at 2.62 to 3.11 Å and 4 Au (1 at 2.71, 2 at 2.73 and 1 at 3.19 Å)", "Zn2": "1 Rh at 2.57 Å, 5 Au at 2.63 to 2.81 Å and 6 Zn (2 at 2.74, 2 at 2.94 and 2 at 3.03 Å) [cuboctahedron]", "Zn3": "7 Au at 2.70 to 2.84 Å and 5 Zn (2 at 2.86, 1 at 2.90 and 2 at 3.03 Å)", "Zn4": "3 Rh (2 at 2.62 and 1 at 2.63 Å), 5 Zn (1 at 2.63, 2 at 2.76 and 2 at 2.94 Å) and 4 Au (1 at 2.74, 2 at 2.84 and 1 at 2.85 Å)", "Zn5": "8 Zn at 2.62 to 2.90 Å, 2 Rh at 2.74 Å and 2 Au at 2.88 Å [cuboctahedron]", "Zn6": "1 Rh at 2.60 Å, 4 Au (1 at 2.61, 1 at 2.63 and 2 at 2.71 Å) and 7 Zn at 2.69 to 3.08 Å"}, "shortest_distances_of_other_pairs_Å": {"Rh–Rh": 3.2, "Rh–Au": 3.3}, "lowest_mixture_of_other_formulas": [{"formula": "AuZn", "space_group": "P2_13", "share_of_atoms": 0.6, "formation_energy_eV_per_atom": -0.232, "structure_is_by_analogy": true}, {"formula": "RhZn3", "space_group": "I4/mmm", "share_of_atoms": 0.4, "formation_energy_eV_per_atom": -0.386, "structure_is_from": "Alexandria"}], "energy_above_that_mixture_meV_per_atom": 44, "lower_form_from_a_second_start": {"space_group": "P2_1/m", "cell": {"a": 7.371, "b": 4.416, "c": 9.862, "beta": 112.29}, "sites": [["Rh", "2e", 0.0687, 0.25, 0.3786], ["Au", "2e", 0.2448, 0.25, -0.0247], ["Au", "2e", 0.4719, 0.25, 0.5882], ["Au", "2e", 0.6614, 0.25, 0.1811], ["Zn", "2e", 0.1542, 0.25, 0.6645], ["Zn", "2e", 0.3494, 0.25, 0.275], ["Zn", "2e", 0.5679, 0.25, 0.8793], ["Zn", "2e", 0.7755, 0.25, 0.4726], ["Zn", "2e", 0.8667, 0.25, 0.7574], ["Zn", "2e", 0.9707, 0.25, 0.0879]]}}, "structure": {"cell": {"a": 8.058, "b": 4.105, "c": 9.144, "beta": 98.03}, "sites": [["Rh", "2e", 0.0509, 0.25, 0.3796], ["Au", "2e", 0.2478, 0.25, 0.0222], ["Au", "2e", 0.4545, 0.25, 0.5996], ["Au", "2e", 0.6625, 0.25, 0.2084], ["Zn", "2e", 0.1396, 0.25, 0.6731], ["Zn", "2e", 0.3485, 0.25, 0.3084], ["Zn", "2e", 0.5405, 0.25, 0.902], ["Zn", "2e", 0.7763, 0.25, 0.5049], ["Zn", "2e", 0.8622, 0.25, 0.7928], ["Zn", "2e", 0.9443, 0.25, 0.0974]], "relaxed_in": "r²SCAN", "before_relaxation": {"source": "a calculated one from the Alexandria database", "space_group": "P2_1/m", "cell": {"a": 8.544, "b": 4.025, "c": 9.083, "beta": 94.63}, "sites": [["Rh", "2e", 0.0657, 0.25, 0.3857], ["Au", "2e", 0.2407, 0.25, 0.0227], ["Au", "2e", 0.4355, 0.25, 0.596], ["Au", "2e", 0.6559, 0.25, 0.1938], ["Zn", "2e", 0.1297, 0.25, 0.6842], ["Zn", "2e", 0.3575, 0.25, 0.3074], ["Zn", "2e", 0.5438, 0.25, 0.8969], ["Zn", "2e", 0.7773, 0.25, 0.4929], ["Zn", "2e", 0.8501, 0.25, 0.7882], ["Zn", "2e", 0.9477, 0.25, 0.1052]]}}, "notes_on_the_results": {"notes": ["Started from a learned potential's guess instead, DFT relaxes the crystal into another form, with space group P2_1/m and 14.85 Å³ per atom, which is 13 meV per atom lower, and which the energy above the hull doesn't count.", "Neighbours in that form: Rh has 10 Zn at 2.63 to 2.72 Å and 2 Au at 2.89 and 2.91 Å [anticuboctahedron]. Au1 has 9 Zn at 2.65 to 2.88 Å and 3 Au (2 at 2.92 and 1 at 2.97 Å) [anticuboctahedron]. Au2 has 9 Zn at 2.66 to 2.87 Å, 1 Rh at 2.91 Å and 2 Au at 2.94 Å [anticuboctahedron]. Au3 has 8 Zn at 2.67 to 2.79 Å, 1 Rh at 2.89 Å and 3 Au (2 at 2.92 and 1 at 2.97 Å) [anticuboctahedron]. Zn1 and Zn4 have 5 Zn at 2.61 to 3.00 Å, 3 Rh at 2.65 to 2.69 Å and 4 Au at 2.67 to 2.88 Å [anticuboctahedron]. Zn2 has 1 Rh at 2.63 Å, 5 Au at 2.66 to 2.87 Å and 6 Zn at 2.67 to 3.00 Å [anticuboctahedron]. Zn3 has 7 Au at 2.68 to 2.88 Å and 5 Zn (3 at 2.88, 1 at 2.90 and 1 at 2.98 Å) [anticuboctahedron]. Zn5 has 8 Zn at 2.61 to 3.05 Å, 2 Rh at 2.72 Å and 2 Au at 2.75 and 2.80 Å [anticuboctahedron]. Zn6 has 4 Au (3 at 2.65 and 1 at 2.76 Å), 1 Rh at 2.68 Å and 7 Zn at 2.69 to 3.05 Å [anticuboctahedron]. The shortest Rh–Rh distance is 3.67 Å.", "The other values and the later notes are of the crystal, and not of that form.", "The AuZn in the mixture lies 10 meV per atom below a measured form, which is in space group Pm-3m (COD 1510322).", "No lower state came from starting with parallel or opposed spins."]}, "run_times": {"relaxation_and_ground_state": ["The learned potential PET-MAD, first guess at the structure, which DFT may not use (20 atoms): 16 s on 4 vCPUs (Intel Xeon).", "r²SCAN single point, 2 runs (20 atoms, 36 k-points, spin-polarised): 39 s each on 4 vCPUs (Intel Xeon).", "r²SCAN single point, 25 runs: from 8 s (20 atoms, 120 k-points, light settings) to 2.3 min (40 atoms, 60 k-points, spin-polarised, light settings) on 16 vCPUs, summing to 18 min.", "r²SCAN relaxation, 5 runs (20 atoms): from 33 s (60 k-points, 5 steps) to 2.8 min (320 k-points, 12 steps) on 16 vCPUs (Intel Xeon), summing to 6.3 min.", "r²SCAN single point with band energies (20 atoms, 150 k-points, bands at 216 k-points): 77 s on 16 vCPUs (Intel Xeon).", "r²SCAN single point with density of states (20 atoms, 72 k-points, 576-point k-mesh for the density of states): 32 s on 16 vCPUs (Intel Xeon).", "r²SCAN+SOC single point with density of states (20 atoms, 72 k-points, 576-point k-mesh for the density of states): 2.6 min on 16 vCPUs (Intel Xeon).", "Together these used 7.7 vCPU-hours."]}}